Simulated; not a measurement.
{"formula": "Co2V2O5(SeO3)2", "space_group": "P2_1/m", "property": "electronic permittivity and Born charges", "method": {"name": "HSE06 perturbation theory, with the ions held, on the structure from r²SCAN+U (U = 2.3 eV on Co and 1 eV on V), in its magnetic order", "program": "dft", "known_error": "In our tests of HSE06 on 15 magnetic insulators, beside four in which it gave no value or didn't finish, the electronic permittivity was typically 6% from the measured one, and no crystal's mean error was much over 10%, except in two compounds of Eu, whose values were 20 and 51% too high."}, "notes": ["The indices and the reflectance, at normal incidence, hold well below the gap and above the vibrations, and the polarisability is by Clausius and Mossotti's relation. A single permittivity is a mean over directions, and the single index and the reflectance follow from the mean electronic permittivity. The principal indices are listed lowest first, and the birefringence is their spread.", "Tensors have x along a and y in the plane of a and b, and a Born tensor is that of the atom at its site's listed position, with a row for each direction of the field. An element's sites are numbered in the structure's order.", "The structure's stability wasn't tested in HSE06.", "The remaining notes are on the crystal's structure and ground state.", "In our tests on oxides, the gap in r²SCAN with a U missed measured ones by 0.5 eV on average, and was about as often too wide as too narrow.", "r²SCAN+U can choose the wrong magnetic order, or give one to a crystal that really has none."], "values": {"electronic_permittivity": 3.98, "refractive_index": 2.0, "principal_refractive_indices": [1.867, 2.022, 2.091], "birefringence": 0.223, "reflectance_below_the_gap": 0.11, "electronic_polarisability_Å3_per_formula_unit": 26.4, "electronic_permittivity_tensor": [[3.87, 0, 0.29], [0, 4.37, 0], [0.29, 0, 3.71]], "born_charges_e": [{"site": "Co", "mean": 2.58, "tensor": [[2.63, 0.42, 0.1], [-0.3, 2.42, 0.16], [0.25, -0.18, 2.7]]}, {"site": "V", "mean": 4.23, "tensor": [[3.87, 0.05, 0.08], [-0.94, 5.66, -0.1], [0.34, 0, 3.17]]}, {"site": "Se1", "mean": 2.83, "tensor": [[3.04, 0, 0.51], [0, 3.27, 0], [0.6, 0, 2.17]]}, {"site": "Se2", "mean": 3.58, "tensor": [[3.0, 0, 1.45], [0, 4.54, 0], [0.71, 0, 3.2]]}, {"site": "O1", "mean": -1.81, "tensor": [[-2.22, 0, -1.34], [0, -1.5, 0], [-0.93, 0, -1.72]]}, {"site": "O2", "mean": -2.44, "tensor": [[-0.66, 0, -0.12], [0, -5.39, 0], [-0.25, 0, -1.27]]}, {"site": "O3", "mean": -1.55, "tensor": [[-0.85, 0, -0.6], [0, -1.46, 0], [0.1, 0, -2.35]]}, {"site": "O4", "mean": -1.77, "tensor": [[-1.64, -0.68, 0.33], [-1.08, -2.23, 0.39], [0.09, -0.33, -1.42]]}, {"site": "O5", "mean": -1.8, "tensor": [[-2.55, 1.33, 0.85], [1.38, -1.95, -0.32], [0.34, -0.07, -0.89]]}, {"site": "O6", "mean": -1.46, "tensor": [[-2.06, -0.31, -1.25], [-0.27, -0.77, -0.04], [-0.97, 0.08, -1.56]]}, {"site": "O7", "mean": -2.09, "tensor": [[-1.41, 1.05, -0.07], [1.73, -2.85, 0.12], [-0.17, 0.23, -2.02]]}]}, "structure": {"cell": {"a": 4.795, "b": 8.866, "c": 10.635, "beta": 101.12}, "sites": [["Co", "4f", 0.042, 0.07, 0.3663], ["V", "4f", 0.4642, 0.5617, 0.1495], ["Se", "2e", 0.6112, 0.25, 0.5499], ["Se", "2e", 0.8607, 0.25, 0.1016], ["O", "2e", 0.3121, 0.25, 0.4328], ["O", "2e", 0.682, 0.25, 0.8511], ["O", "2e", 0.8296, 0.25, 0.2553], ["O", "4f", 0.2121, 0.5973, 0.496], ["O", "4f", 0.2335, 0.041, 0.2082], ["O", "4f", 0.2495, 0.0764, 0.7395], ["O", "4f", 0.3741, 0.6002, 0.9525]], "relaxed_in": "r²SCAN+U (U = 2.3 eV on Co and 1 eV on V)", "starting_structure": "a measured one from the Crystallography Open Database"}, "ground_state": {"method": "r²SCAN+U", "program": "dft", "energy_above_hull_meV_per_atom": 0, "magnetic_order": "antiferromagnetic"}, "run_times": {"this_property": ["HSE06 single point (68 atoms, 6 k-points, spin-polarised): 88 min on 16 vCPUs (Intel Xeon).", "HSE06 DFPT permittivity and Born charges with their ground state (68 atoms, 6 k-points, further k-points of its own for the field's response, spin-polarised): 48 min on 32 vCPUs (Intel Xeon).", "Together these used 49 vCPU-hours."]}}